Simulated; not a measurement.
{"formula": "La8RuAu2C", "space_group": "P-1", "property": "electric field gradients and quadrupole couplings", "method": {"name": "r²SCAN", "program": "dft", "known_error": "These runs use the DFT code's usual PAW data, as the ground state did."}, "notes": ["The gradients are for atoms at rest. Vzz is the tensor's principal value of largest size. A coupling is the size of eQVzz/h, for the isotope's tabulated quadrupole moment Q (Stone, IAEA, INDC(NDS)-0833, 2021). A site's number counts its element's sites in the structure's order.", "Spin–orbit coupling is left out, which can move the gradients at and beside Au. In our tests it moved some heavy elements' by next to nothing, and Bi's in Bi₂Se₃ by over half.", "The gradients are those of the magnetic state, whose order, uneven filling of the orbitals or slight distortion can give a site a gradient or an asymmetry that the structure's symmetry forbids. Where it makes a site's atoms differ, the largest is given. An NQR line leaves out the hyperfine field of that order, which would split it."], "caution": "The crystal's structure or ground state is in some doubt; see the notes after the results.", "structure": {"cell": {"a": 6.886, "b": 7.378, "c": 7.792, "alpha": 105.04, "beta": 106.42, "gamma": 92.48}, "sites": [["La", "2i", 0.1844, 0.6924, 0.4685], ["La", "2i", 0.193, 0.6616, 0.9625], ["La", "2i", 0.2511, 0.1601, 0.3605], ["La", "2i", 0.2529, 0.1521, 0.8382], ["Ru", "1a", 0, 0, 0], ["Au", "2i", 0.4958, 0.4993, 0.7403], ["C", "1b", 0, 0, 0.5]], "relaxed_in": "r²SCAN", "starting_structure": "a calculated one from the Alexandria database"}, "values": {"sites": {"La1": {"Vzz_1e21_V_per_m2": -21.3, "asymmetry": 0.36, "isotope": "139La", "quadrupole_coupling_size_MHz": 106, "highest_NQR_line_MHz": 22.4}, "La2": {"Vzz_1e21_V_per_m2": 10.1, "asymmetry": 0.44, "isotope": "139La", "quadrupole_coupling_size_MHz": 50.5, "highest_NQR_line_MHz": 10.6}, "La3": {"Vzz_1e21_V_per_m2": -15.6, "asymmetry": 0.48, "isotope": "139La", "quadrupole_coupling_size_MHz": 77.9, "highest_NQR_line_MHz": 16.3}, "La4": {"Vzz_1e21_V_per_m2": -15.1, "asymmetry": 0.46, "isotope": "139La", "quadrupole_coupling_size_MHz": 75.4, "highest_NQR_line_MHz": 15.8}, "Ru": {"Vzz_1e21_V_per_m2": -5.36, "asymmetry": 0.24, "isotope": "101Ru", "quadrupole_coupling_size_MHz": 59.6, "highest_NQR_line_MHz": 17.7}, "Au": {"Vzz_1e21_V_per_m2": -11.0, "asymmetry": 0.03, "Vzz_axis": "at 61° to its shortest bond (to La)", "isotope": "197Au", "quadrupole_coupling_size_MHz": 145, "highest_NQR_line_MHz": 72.4}, "C": {"Vzz_1e21_V_per_m2": 0.28, "asymmetry": 0.72}}}, "ground_state": {"method": "r²SCAN", "program": "dft", "energy_above_hull_meV_per_atom": 73, "magnetic_order": "ferromagnetic"}, "notes_on_the_results": {"notes": ["By Löwdin's projections in the DFT code, Au's d orbitals hold 9.61 electrons, and dxy + dx²−y² − (dxz + dyz)/2 − dz² is 0.00, with z along the axis of Vzz. These counts move charge from anions to cations, so they compare only between sites with like neighbours, and to about 0.03 electron. A positive imbalance makes Vzz more positive, but uneven p orbitals, which aren't counted, often outweigh it.", "The gradient at Au is less sure than the known error says. Those of linear gold(I) were 11 to 38% too small, and those of square-planar gold(III) up to 1.9 mm/s off, most of all where the measured one is near zero.", "At La1, La2, La3, La4, Ru and C, a coarser mesh of k-points may change the gradient by up to a quarter, or by 0.04 × 10²¹ V/m² where it is small.", "The remaining notes are on the crystal's structure and ground state.", "DFT often gives a metal weak moments that the real one lacks, so this one's may not be real."]}, "run_times": {"this_property": ["r²SCAN single point with electric field gradients (12 atoms, 560 k-points, spin-polarised): 16 min on 16 vCPUs (Intel Xeon).", "r²SCAN single point with electric field gradients on a coarser k-mesh as a check (12 atoms, 245 k-points, spin-polarised): 4.9 min on 16 vCPUs (Intel Xeon).", "r²SCAN single point (12 atoms, 245 k-points, spin-polarised): 1.9 min on 16 vCPUs (AMD EPYC).", "Together these used 6.0 vCPU-hours."]}}